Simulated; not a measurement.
{"formula": "Sc3S4", "space_group": "C2/m", "property": "electric field gradients and quadrupole couplings", "method": {"name": "r²SCAN", "program": "dft", "known_error": "In our tests on 74 crystals, 83 quadrupole couplings of various elements lay typically 10% from the measured ones, and within 25% four times in five, though small ones can be far off."}, "notes": ["The gradients are for atoms at rest. Vzz is the tensor's principal value of largest size. A coupling is the size of eQVzz/h, for the isotope's tabulated quadrupole moment Q (Stone, IAEA, INDC(NDS)-0833, 2021). A site's number counts its element's sites in the structure's order."], "caution": "Some of these results are doubtful; see the notes after them.", "values": {"sites": {"Sc1": {"Vzz_1e21_V_per_m2": -0.94, "asymmetry": 0.01, "Vzz_axis": "at 13° to its shortest bond (to S)", "isotope": "45Sc", "quadrupole_coupling_size_MHz": 5.0, "highest_NQR_line_MHz": 1.07}, "Sc2": {"Vzz_1e21_V_per_m2": 0.09, "asymmetry": 0.79, "Vzz_axis": "at 63° to its shortest bond (to S)", "isotope": "45Sc", "quadrupole_coupling_size_MHz": 0.481, "highest_NQR_line_MHz": 0.096}, "S1": {"Vzz_1e21_V_per_m2": 0.87, "asymmetry": 0.14, "isotope": "33S", "quadrupole_coupling_size_MHz": 1.45, "highest_NQR_line_MHz": 0.729}, "S2": {"Vzz_1e21_V_per_m2": -1.65, "asymmetry": 0.34, "isotope": "33S", "quadrupole_coupling_size_MHz": 2.76, "highest_NQR_line_MHz": 1.41}}}, "structure": {"cell": {"a": 12.216, "b": 3.68, "c": 6.402, "beta": 101.36}, "sites": [["Sc", "2a", 0, 0, 0], ["Sc", "4i", 0.245, 0, 0.742], ["S", "4i", 0.1302, 0, 0.3652], ["S", "4i", 0.3754, 0, 0.1214]], "relaxed_in": "r²SCAN", "starting_structure": "a guess, made by putting other elements into another crystal's structure, and relaxing or resizing it with learned potentials"}, "ground_state": {"method": "r²SCAN", "program": "dft", "energy_above_hull_meV_per_atom": 0, "magnetic_order": "none"}, "notes_on_the_results": {"notes": ["At Sc2, a coarser mesh of k-points changes the gradient by 7%.", "At S1 and S2, a coarser mesh of k-points may change the gradient by up to a quarter, or by 0.04 × 10²¹ V/m² where it is small."]}, "run_times": {"this_property": ["r²SCAN single point with electric field gradients, 2 runs (7 atoms): 9 s (1,536 k-points) and 17 s (3,300 k-points) on 16 vCPUs (AMD EPYC)."]}}